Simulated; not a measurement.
{"formula": "LaCu2Al", "space_group": "R-3m", "property": "plasma frequency and Fermi velocity", "method": {"name": "r²SCAN", "program": "The DFT code and BoltzTraP2 26.3.1", "known_error": "In our tests on 28 metals, its plasma frequencies missed the measured ones by 13% in the median and were mostly too high, most of all in the magnets Fe and FeSn, at 1.7 and 2.6 times the measured."}, "notes": ["BoltzTraP2 interpolated the bands from 280 irreducible k-points. The sums over the Fermi surface are at 300 K, without spin–orbit coupling. The plasma frequency is Drude's, unscreened. All electrons are taken to have one mean free path λ, which isn't calculated. Correlations that make electrons heavier are left out."], "values": {"plasma_frequency_eV": 4.6, "rms_fermi_velocity_1e5_m_per_s": 4.89, "resistivity_times_mean_free_path_1e-16_ohm_m2": 13.3, "lowest_plasma_frequency_eV": 3.54, "highest_plasma_frequency_eV": 5.05, "resistivity_times_mean_free_path_along_best_axis_1e-16_ohm_m2": 12.0, "resistivity_times_mean_free_path_along_worst_axis_1e-16_ohm_m2": 17.1}, "structure": {"cell": {"a": 4.267, "c": 15.102}, "sites": [["La", "3a", 0, 0, 0], ["Cu", "6c", 0, 0, 0.1959], ["Al", "3b", 0, 0, 0.5]], "relaxed_in": "r²SCAN", "starting_structure": "a calculated one from the Alexandria database"}, "ground_state": {"method": "r²SCAN", "program": "dft", "energy_above_hull_meV_per_atom": 6, "magnetic_order": "none"}, "notes_on_the_results": {"notes": ["The plasma frequency is 5.05 eV in the ab plane and 3.54 along c, with a root mean square of 4.60. On their own k-mesh, these sums have 0.67 states per eV and atom at the Fermi level.", "The resistivity times λ is 12.0 × 10⁻¹⁶ Ω m² in the ab plane and 17.1 along c, with a harmonic mean of 13.3."]}, "run_times": {"this_property": ["r²SCAN single point with band energies, 3 runs (4 atoms, 675 k-points): from 8 s (bands at 133 k-points) to 16 s (bands at 320 k-points) on 4 vCPUs (AMD EPYC), summing to 37 s.", "BoltzTraP2, band interpolation and Boltzmann transport, 2 runs (4 atoms, 3 bands): 8 s (133 irreducible k-points) and 8 s (280 irreducible k-points) on 4 vCPUs (AMD EPYC).", "Together these used 3.5 vCPU-minutes."]}}